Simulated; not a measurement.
{"formula": "Ca4Al6O12Te", "space_group": "I-43m", "property": "band gap", "method": {"name": "HSE06, without phonons or spin–orbit coupling, but for the values that name the coupling", "program": "dft"}, "notes": ["The change that spin–orbit coupling makes to the gap is from HSE06 made self-consistent with it."], "values": {"band_gap_eV": 4.19, "gap_type": "direct", "valence_top_at": "Γ", "conduction_bottom_at": "Γ", "least_direct_gap_eV": 4.19, "band_gap_with_spin_orbit_eV": 3.98, "least_direct_gap_with_spin_orbit_eV": 3.98}, "structure": {"cell": {"a": 9.16}, "sites": [["Ca", "8c", 0.1968, 0.1968, 0.1968], ["Al", "12d", 0.25, 0.5, 0], ["O", "24g", 0.1504, 0.1504, 0.4372], ["Te", "2a", 0, 0, 0]], "relaxed_in": "r²SCAN", "starting_structure": "a calculated one from the Materials Project"}, "ground_state": {"method": "r²SCAN", "program": "dft", "energy_above_hull_meV_per_atom": 0, "band_gap_eV": 3.67, "band_gap_with_spin_orbit_eV": 3.48, "magnetic_order": "none"}, "notes_on_the_results": {"notes": ["The valence bands are as high at N, to within 0.01 eV."], "on_the_method": {"known_error": "In our tests on crystals other than halides to which it gave 4 to 6 eV, HSE06 missed 14 measured band gaps by 0.4 eV on average, nearly always too narrow, and 28 edges of absorption by as much, either way."}}, "run_times": {"this_property": ["HSE06 single point with band energies (23 atoms, 3×3×3 k-mesh, bands at 1 k-point): 69 s on 16 vCPUs (AMD EPYC).", "HSE06+SOC single point with band energies (23 atoms, 3×3×3 k-mesh, bands at 1 k-point): 80 s on 32 vCPUs (AMD EPYC).", "Together these used 61 vCPU-minutes."]}}